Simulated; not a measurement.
{"formula": "Li6NBr2Cl", "space_group": "I4/m", "property": "band gap", "method": {"name": "HSE06, without phonons or spin–orbit coupling, but for the values that name the coupling", "program": "dft", "known_error": "In our tests on 150 semiconductors to which it gave 1 to 4 eV, HSE06 missed the measured gap by 0.3 eV on average, and was up to about 1 eV too narrow in ionic ones."}, "notes": ["Coordinates of k are in the reciprocal axes of the conventional cell."], "values": {"band_gap_eV": 3.49, "gap_type": "indirect", "valence_top_at": "zone-boundary point k = (0.5, 0.5, 0)", "conduction_bottom_at": "Γ", "least_direct_gap_eV": 3.64, "least_direct_gap_at": "Γ", "band_gap_with_spin_orbit_eV": 3.49}, "structure": {"cell": {"a": 6.167, "c": 8.728}, "sites": [["Li", "4e", 0, 0, 0.2178], ["Li", "8h", 0.1407, 0.2763, 0], ["N", "2a", 0, 0, 0], ["Br", "4d", 0, 0.5, 0.25], ["Cl", "2b", 0, 0, 0.5]], "relaxed_in": "r²SCAN", "starting_structure": "a calculated one, made by putting other elements into a structure from the Materials Project or the Crystallography Open Database and relaxing it with the learned potential PET-OMat"}, "ground_state": {"method": "r²SCAN", "program": "dft", "energy_above_hull_meV_per_atom": 27, "band_gap_eV": 2.9, "magnetic_order": "none"}, "notes_on_the_results": {"notes": ["Spin–orbit coupling doesn't change the gap in r²SCAN on this structure, and so is taken not to change HSE06's."]}, "run_times": {"this_property": ["HSE06 single point with band energies (10 atoms, 4×4×4 k-mesh, bands at 1 k-point): 8 s on 16 vCPUs (Intel Xeon).", "r²SCAN+SOC single point with band energies (10 atoms, 4×4×4 k-mesh, with a search for the band edges over many further k-points): 7 s on 16 vCPUs (Intel Xeon).", "Together these used 4.0 vCPU-minutes.", "Of these, the runs added for a study of the band edges with spin–orbit coupling (methods run: r²SCAN+SOC) used 1.9 vCPU-minutes.", "A calculation may also rest on runs that weren't added for it."]}}